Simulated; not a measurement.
{"formula": "MgGe(SO4)3", "space_group": "R3c", "property": "Bader charges", "method": {"name": "r²SCAN, with Bader's analysis of the density", "program": "our DFT code", "known_error": "In our tests on over 100 crystals, our DFT code's and VASP's mean charges of an element differed by 0.01 e in the median, and by about 0.3 e at most, in perchlorates, where our DFT code's match a calculation with all the electrons."}, "notes": ["Sites are numbered by element in the order of the structure's list, and are given only where an element's atoms differ by 0.05 e or more.", "A Bader charge is not an oxidation state: in a salt it's usually smaller, and in an alloy it also counts how the atoms share the space.", "Our own script averages the atoms' charges, and gives any maximum of the density on a bond between two like atoms of a non-metal or metalloid to those atoms.", "The remaining notes are on the crystal's structure and ground state.", "The gap in r²SCAN is typically 20 to 30% too narrow, by our tests."], "caution": "The crystal's structure or ground state is in some doubt; see the notes after the results.", "structure": {"cell": {"a": 8.139, "c": 22.682}, "sites": [["Mg", "6a", 0, 0, 0.0018], ["Ge", "6a", 0, 0, 0.2024], ["S", "18b", 0.0625, 0.3688, 0.2724], ["O", "18b", 0.0537, 0.2137, 0.5592], ["O", "18b", 0.0902, 0.207, 0.2543], ["O", "18b", 0.1009, 0.463, 0.6242], ["O", "18b", 0.1988, 0.4431, 0.3247]], "relaxed_in": "r²SCAN", "starting_structure": "a calculated one from the Materials Project"}, "values": {"mean_charges_e": {"Mg": 1.8, "Ge": 2.71, "S": 4.13, "O": -1.41}, "charges_of_unlike_sites_e": {"O1": -1.45, "O2": -1.38, "O3": -1.45, "O4": -1.37}, "mean_basin_volumes_Å3": {"Mg": 4.7, "Ge": 5.9, "S": 3.4, "O": 15.3}}, "ground_state": {"method": "r²SCAN", "program": "our DFT code", "energy_above_hull_meV_per_atom": 3, "magnetic_order": "none"}, "notes_on_the_results": {"notes": ["The basins leave out 6% of the cell, where the density is under 0.001 electrons per bohr³.", "The remaining notes are on the crystal's structure and ground state.", "The crystal's relaxation moved far from the starting structure."]}, "run_times": {"this_property": ["Our DFT code, r²SCAN single point with Bader charges (34 atoms, 108 k-points): 32 s on 16 vCPUs (AMD EPYC)."]}}